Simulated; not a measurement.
{"material": "TaPd₂ on GaN(000-1)", "family": "contacts to nitride semiconductors", "design": {"semiconductor": "GaN", "face": "(000-1)", "contact": "TaPd2"}, "name": "TaPd₂ on GaN(000-1)", "semiconductor": "GaN", "semiconductor_face": "(000-1)", "contact": "TaPd2", "contact_structure": "relaxed from COD 1523675", "contact_space_group": "Immm", "spin": "none, so any magnetic order is left out", "terminating_element": null, "segregated_element": null, "method": "Periodic cells of alternating semiconductor and contact, each with two interfaces and its own orientation of the contact, which takes the strain. The learned potential PET-MAD chose each cell's endings and arrangement. Our DFT code then relaxed all but the semiconductor's middle in r²SCAN (PAW, 480 eV). A barrier joins r²SCAN's Fermi level to the bulk's HSE06 band edges through the electrostatic potential in that middle, with spin–orbit coupling in the valence edge. It is the named face's, and the interface energy is the mean of that face's and the opposite one's. The interface energy is against the bulk semiconductor and the strained contact, whose strain energy is the learned potential's, at the chemical potentials given, which are in the middle of any range that is left free, and against the pure element for any added atoms. That with no reservoir has each cell at the potentials that favour it least, of those that the two crystals allow. A relaxation has settled once its forces are under 0.12 eV/Å and the next step promises under 0.03 eV, or once they are under 0.35 eV/Å and two steps have gained under 0.03 eV.", "check_against_measurements": {"summary": "This method failed its comparison with measurements on such contacts. Against published electron barriers of 13 contacts on GaN and AlN, it was 1.16 eV off (root mean square), though studies of n-type and p-type layers differ by more than that among themselves. Within one study, the difference between two contacts was 1.00 eV off, which is worse than the 0.42 eV of predicting none. AlGaN₂, BN, most compounds and interface energies are unchecked. That comparison came before the search was made to favour stoichiometric faces, and a rerun of most of its cases was still worse than predicting none. The calculated gaps of GaN and AlN are 3.15 and 5.61 eV, against a measured 3.43 (Liu et al., MRS Proceedings) and 6.02 (Physical Review B 82, 075208, 2010). So these values are this method's, and aren't known to be a real contact's.", "properties": {}}, "notes": ["on this polar face the barrier is rough, as the potential's slope in the semiconductor's middle is followed in a straight line to the face", "every interface is clean and at 0 K; the search lets the outer 3 to 4 Å of each crystal mix, which for a reactive metal can take up most or all of the contact, as that may be only 11 Å thick", "the search is short and can miss the lowest arrangement, and the barriers have no image lowering or band bending", "the k-mesh is shifted to leave out the zone's centre, so states at a band's very edge aren't sampled; a negative barrier means that the Fermi level lies in the band, and its size is rough", "VASP supplied the band edges' small steps from the k-mesh to the true extrema, and the spin–orbit shift", "in choosing the cells, any more or less N than a stoichiometric face has was priced at whichever end of the semiconductor's range of chemical potentials favours it least", "the search could add or remove outer atoms, so the element that meets the contact needn't be the one that usually ends this face"], "caution": "Some of these results are doubtful; see the notes after them.", "electron_barrier_eV": 1.11, "hole_barrier_eV": 2.05, "hse06_band_gap_eV": 3.15, "interface_energy_J_per_m2": 1.64, "interface_energy_with_no_reservoir_J_per_m2": 1.96, "values_are": "means over the cells", "cells_without_a_result": 0, "barrier_standard_error_eV": 0.41, "barrier_standard_error_is": "from these cells' scatter", "chemical_potentials_against_the_elements_eV": {"Ga": -0.65, "N": -0.65, "Ta": -0.7, "Pd": -0.35}, "cells": [{"contact_face": "(001)", "contact_strains_percent": [4.0, -4.2], "area_angstrom2": 44.0, "formula": "Ga45N45Pd24Ta10", "electron_barrier_eV": 0.16, "hole_barrier_eV": 3.0, "interface_energy_J_per_m2": 1.42, "rough_electron_barrier_at_the_opposite_face_eV": 1.22, "k_mesh": [6, 4, 1], "largest_force_eV_per_angstrom": 0.108, "relaxation_settled": true, "thickest_mixed_layer_angstrom": 2.4, "contact_atoms": 34, "contact_atoms_over_3.6_angstrom_from_the_semiconductors": 19, "structure_from_the_learned_potential": {"lattice_angstrom": [[4.783, 2.761, 0.0], [-6.377, 5.523, 0.0], [0.884, -1.278, 36.057]], "species": ["Ta", "Ta", "Ta", "Ta", "Pd", "Pd", "Pd", "Pd", "Pd", "Pd", "Pd", "Pd", "Ga", "Ga", "Ga", "Ga", "Ga", "N", "N", "N", "N", "N", "Ga", "Ga", "Ga", "Ga", "Ga", "N", "N", "N", "N", "N", "Ga", "Ga", "Ga", "Ga", "Ga", "N", "N", "N", "N", "N", "Ga", "Ga", "Ga", "Ga", "Ga", "N", "N", "N", "N", "N", "Ga", "Ga", "Ga", "Ga", "Ga", "N", "N", "N", "N", "N", "Ga", "Ga", "Ga", "Ga", "Ga", "N", "N", "N", "N", "N", "Ga", "Ga", "Ga", "Ga", "Ga", "N", "N", "N", "N", "N", "Ga", "Ga", "Ga", "Ga", "Ga", "N", "N", "N", "N", "N", "Ga", "Ga", "Ga", "Ga", "N", "N", "N", "N", "N", "Ta", "Ta", "Ga", "Pd", "Pd", "Pd", "Pd", "Pd", "Pd", "Pd", "Pd", "Ta", "Ta", "Ta", "Ta", "Pd", "Pd", "Pd", "Pd", "Pd", "Pd", "Pd", "Pd"], "cartesian_positions_angstrom": [[-4.368, 4.91, -15.45], [2.406, 4.217, -15.433], [0.013, 2.839, -15.429], [-1.977, 6.29, -15.415], [-0.178, 0.427, -14.092], [0.224, 5.26, -14.09], [2.214, 1.788, -14.068], [-2.187, 3.886, -14.066], [2.438, 4.193, -12.717], [-4.403, 4.896, -12.704], [0.016, 2.881, -12.712], [-1.935, 6.307, -12.666], [0.011, 5.547, -10.799], [-6.349, 5.513, -10.791], [1.609, 2.756, -10.708], [-1.588, 2.772, -10.688], [-3.175, 5.525, -10.614], [0.002, 3.717, -10.071], [3.222, 3.659, -10.074], [1.587, 0.93, -10.058], [-3.183, 3.667, -10.055], [-1.572, 6.448, -10.026], [-0.001, 3.689, -8.089], [3.196, 3.67, -8.091], [-3.192, 3.669, -8.08], [1.585, 0.92, -8.081], [-1.587, 6.442, -8.063], [-1.59, 2.753, -7.477], [-3.192, 5.517, -7.473], [1.593, 2.763, -7.476], [4.783, 2.758, -7.459], [0.001, 5.518, -7.457], [-3.189, 5.521, -5.504], [-1.592, 2.759, -5.506], [0.002, 5.52, -5.494], [0.0, 0.001, -5.495], [1.595, 2.762, -5.506], [-4.782, 6.444, -4.877], [-3.186, 3.68, -4.877], [-1.595, 6.441, -4.876], [3.187, 3.681, -4.877], [0.0, 3.678, -4.877], [-4.783, 6.443, -2.917], [-3.188, 3.682, -2.917], [-1.594, 6.443, -2.917], [3.188, 3.682, -2.917], [0.0, 3.682, -2.917], [-3.188, 5.522, -2.277], [-1.594, 2.761, -2.277], [0.0, 5.522, -2.277], [0.0, 0.0, -2.277], [1.594, 2.761, -2.277], [-3.188, 5.522, -0.32], [-1.594, 2.761, -0.32], [0.0, 5.522, -0.32], [0.0, 0.0, -0.32], [1.594, 2.761, -0.32], [-4.783, 6.443, 0.32], [-3.188, 3.682, 0.32], [-1.594, 6.443, 0.32], [3.188, 3.682, 0.32], [0.0, 3.682, 0.32], [-4.783, 6.443, 2.277], [-3.188, 3.682, 2.277], [-1.594, 6.443, 2.277], [3.188, 3.682, 2.277], [0.0, 3.682, 2.277], [-3.188, 5.522, 2.917], [-1.594, 2.761, 2.917], [0.0, 5.522, 2.917], [0.0, 0.0, 2.917], [1.594, 2.761, 2.917], [-3.194, 5.532, 4.855], [-1.592, 2.753, 4.854], [0.001, 5.527, 4.854], [-0.001, 0.011, 4.86], [1.603, 2.759, 4.862], [-4.788, 6.449, 5.544], [-3.18, 3.687, 5.491], [-1.598, 6.451, 5.494], [3.186, 3.678, 5.549], [0.004, 3.676, 5.5], [-3.159, 3.7, 7.412], [-0.016, 3.679, 7.416], [-1.616, 6.468, 7.419], [1.574, 0.899, 7.49], [3.209, 3.679, 7.497], [0.004, 5.532, 7.998], [1.562, 2.779, 8.201], [-1.585, 2.77, 8.111], [-3.181, 5.53, 8.092], [-1.596, 8.258, 8.171], [0.045, 5.598, 9.869], [-1.614, 2.752, 10.062], [-3.188, 5.537, 10.034], [-1.575, 8.228, 10.175], [-3.19, 3.696, 10.607], [3.199, 3.669, 10.621], [-1.543, 6.34, 10.752], [-0.103, 3.815, 10.802], [1.611, 0.924, 10.632], [1.552, 2.792, 10.247], [-1.066, 5.062, 12.358], [-3.45, 3.634, 12.605], [-1.286, 2.593, 13.647], [-3.287, 6.053, 13.633], [1.089, 3.973, 13.635], [-0.894, 7.428, 13.654], [0.897, 1.589, 15.023], [3.311, 2.924, 15.022], [-1.094, 5.012, 15.068], [-3.48, 3.629, 15.126], [1.108, 3.974, 16.42], [-0.893, 7.436, 16.417], [-1.283, 2.594, 16.422], [-3.283, 6.055, 16.416], [0.905, 1.564, 17.817], [-1.088, 5.017, 17.83], [3.296, 2.944, 17.816], [-3.479, 3.637, 17.835], [1.103, 3.977, 19.215], [-0.891, 7.433, 19.216], [-1.287, 2.597, 19.22], [-3.282, 6.053, 19.219]]}, "structure_relaxed_in_r2scan": {"lattice_angstrom": [[4.783, 2.761, 0.0], [-6.377, 5.523, 0.0], [0.887, -1.261, 35.978]], "species": ["Ta", "Ta", "Ta", "Ta", "Pd", "Pd", "Pd", "Pd", "Pd", "Pd", "Pd", "Pd", "Ga", "Ga", "Ga", "Ga", "Ga", "N", "N", "N", "N", "N", "Ga", "Ga", "Ga", "Ga", "Ga", "N", "N", "N", "N", "N", "Ga", "Ga", "Ga", "Ga", "Ga", "N", "N", "N", "N", "N", "Ga", "Ga", "Ga", "Ga", "Ga", "N", "N", "N", "N", "N", "Ga", "Ga", "Ga", "Ga", "Ga", "N", "N", "N", "N", "N", "Ga", "Ga", "Ga", "Ga", "Ga", "N", "N", "N", "N", "N", "Ga", "Ga", "Ga", "Ga", "Ga", "N", "N", "N", "N", "N", "Ga", "Ga", "Ga", "Ga", "Ga", "N", "N", "N", "N", "N", "Ga", "Ga", "Ga", "Ga", "N", "N", "N", "N", "N", "Ta", "Ta", "Ga", "Pd", "Pd", "Pd", "Pd", "Pd", "Pd", "Pd", "Pd", "Ta", "Ta", "Ta", "Ta", "Pd", "Pd", "Pd", "Pd", "Pd", "Pd", "Pd", "Pd"], "cartesian_positions_angstrom": [[-4.356, 4.899, -15.366], [2.421, 4.204, -15.378], [0.024, 2.832, -15.374], [-1.969, 6.279, -15.341], [-0.166, 0.428, -13.982], [0.247, 5.245, -13.983], [2.225, 1.78, -13.992], [-2.173, 3.871, -13.996], [2.445, 4.189, -12.69], [-4.381, 4.885, -12.67], [0.025, 2.866, -12.686], [-1.934, 6.292, -12.664], [0.019, 5.556, -10.888], [-6.343, 5.526, -10.87], [1.614, 2.764, -10.722], [-1.585, 2.783, -10.704], [-3.163, 5.54, -10.614], [0.007, 3.736, -10.066], [3.233, 3.664, -10.066], [1.586, 0.939, -10.048], [-3.183, 3.672, -10.048], [-1.556, 6.464, -10.027], [-0.003, 3.698, -8.116], [3.198, 3.672, -8.116], [-3.197, 3.671, -8.103], [1.579, 0.923, -8.103], [-1.584, 6.449, -8.096], [-1.591, 2.757, -7.466], [-3.192, 5.522, -7.463], [1.591, 2.769, -7.464], [4.782, 2.761, -7.443], [-0.002, 5.524, -7.441], [-3.19, 5.522, -5.516], [-1.593, 2.76, -5.518], [-0.0, 5.522, -5.503], [-0.001, 0.001, -5.504], [1.593, 2.764, -5.517], [-4.782, 6.446, -4.863], [-3.186, 3.682, -4.863], [-1.596, 6.442, -4.86], [3.186, 3.683, -4.862], [-0.001, 3.68, -4.862], [-4.783, 6.443, -2.917], [-3.188, 3.682, -2.917], [-1.594, 6.443, -2.917], [3.188, 3.682, -2.917], [0.0, 3.682, -2.917], [-3.188, 5.522, -2.277], [-1.594, 2.761, -2.277], [0.0, 5.522, -2.277], [0.0, 0.0, -2.277], [1.594, 2.761, -2.277], [-3.188, 5.522, -0.32], [-1.594, 2.761, -0.32], [0.0, 5.522, -0.32], [0.0, 0.0, -0.32], [1.594, 2.761, -0.32], [-4.783, 6.443, 0.32], [-3.188, 3.682, 0.32], [-1.594, 6.443, 0.32], [3.188, 3.682, 0.32], [0.0, 3.682, 0.32], [-4.783, 6.443, 2.277], [-3.188, 3.682, 2.277], [-1.594, 6.443, 2.277], [3.188, 3.682, 2.277], [0.0, 3.682, 2.277], [-3.188, 5.522, 2.917], [-1.594, 2.761, 2.917], [0.0, 5.522, 2.917], [0.0, 0.0, 2.917], [1.594, 2.761, 2.917], [-3.198, 5.531, 4.865], [-1.595, 2.75, 4.866], [-0.001, 5.524, 4.864], [-0.004, 0.009, 4.871], [1.599, 2.756, 4.87], [-4.792, 6.449, 5.537], [-3.183, 3.686, 5.482], [-1.599, 6.449, 5.485], [3.181, 3.675, 5.54], [0.003, 3.674, 5.497], [-3.168, 3.699, 7.422], [-0.018, 3.677, 7.434], [-1.615, 6.463, 7.427], [1.57, 0.907, 7.506], [3.198, 3.672, 7.512], [0.001, 5.532, 7.989], [1.56, 2.778, 8.196], [-1.595, 2.767, 8.09], [-3.186, 5.53, 8.074], [-1.6, 8.255, 8.155], [0.038, 5.597, 9.884], [-1.618, 2.762, 10.068], [-3.175, 5.529, 10.044], [-1.575, 8.204, 10.195], [-3.198, 3.692, 10.6], [3.198, 3.662, 10.569], [-1.545, 6.33, 10.728], [-0.111, 3.812, 10.731], [1.604, 0.93, 10.572], [1.542, 2.797, 10.273], [-1.075, 5.062, 12.427], [-3.452, 3.627, 12.648], [-1.265, 2.606, 13.637], [-3.26, 6.065, 13.636], [1.084, 3.968, 13.631], [-0.892, 7.419, 13.666], [0.892, 1.602, 15.026], [3.323, 2.918, 15.028], [-1.079, 5.016, 15.092], [-3.462, 3.634, 15.132], [1.119, 3.978, 16.436], [-0.884, 7.445, 16.435], [-1.27, 2.592, 16.435], [-3.276, 6.06, 16.433], [0.916, 1.563, 17.829], [-1.079, 5.018, 17.83], [3.305, 2.95, 17.828], [-3.471, 3.638, 17.834], [1.112, 3.987, 19.223], [-0.879, 7.427, 19.224], [-1.279, 2.605, 19.213], [-3.274, 6.051, 19.215]]}}, {"contact_face": "(110)", "contact_strains_percent": [1.6, -0.1], "area_angstrom2": 61.6, "formula": "Ga61N63Pd37Ta18", "electron_barrier_eV": 0.9, "hole_barrier_eV": 2.26, "interface_energy_J_per_m2": 1.74, "rough_electron_barrier_at_the_opposite_face_eV": 0.43, "depth_of_the_deepest_atom_whose_bonding_differs_from_the_bulks_angstrom": 5.1, "k_mesh": [4, 4, 1], "largest_force_eV_per_angstrom": 0.072, "relaxation_settled": true, "thickest_mixed_layer_angstrom": 2.4, "contact_atoms": 55, "contact_atoms_over_3.6_angstrom_from_the_semiconductors": 32, "structure_from_the_learned_potential": {"lattice_angstrom": [[6.377, 5.523, 0.0], [-7.971, 2.761, 0.0], [3.695, -0.063, 37.542]], "species": ["Pd", "Pd", "Ta", "Ta", "Ta", "Pd", "Pd", "Pd", "Pd", "Ga", "Pd", "Pd", "Pd", "Pd", "Pd", "Ta", "Pd", "Ta", "Ta", "Ga", "Ga", "Ga", "N", "N", "Ga", "Ga", "N", "N", "N", "N", "N", "N", "N", "Ga", "Ga", "Ga", "Ga", "Ga", "N", "Ga", "N", "N", "N", "Ga", "N", "Ga", "Ga", "Ga", "Ga", "Ga", "Ga", "Ga", "N", "N", "N", "N", "N", "N", "N", "Ga", "Ga", "Ga", "Ga", "Ga", "Ga", "Ga", "N", "N", "N", "N", "N", "N", "N", "Ga", "Ga", "Ga", "Ga", "Ga", "Ga", "Ga", "N", "N", "N", "N", "N", "N", "N", "Ga", "Ga", "Ga", "Ga", "Ga", "Ga", "Ga", "N", "N", "N", "N", "N", "N", "N", "Ga", "Ga", "Ga", "Ga", "Ga", "Ga", "Ga", "N", "N", "N", "N", "N", "N", "N", "Ga", "Ga", "Ga", "Ga", "Ga", "Ga", "Ga", "N", "N", "N", "N", "N", "N", "N", "Ga", "Ga", "Ga", "Ga", "Ga", "Ta", "Ga", "N", "N", "N", "N", "N", "N", "N", "Ta", "Ta", "Pd", "Pd", "Pd", "Pd", "Pd", "Pd", "Pd", "Ta", "Pd", "Pd", "Pd", "Pd", "Ta", "Ta", "Pd", "Pd", "Ta", "Ta", "Ta", "Pd", "Pd", "Pd", "Pd", "Pd", "Pd", "Ta", "Ta", "Ta", "Pd", "Pd", "Pd", "Pd", "Pd", "Pd"], "cartesian_positions_angstrom": [[0.845, 3.43, -15.645], [1.289, 0.646, -15.605], [-1.332, 1.672, -15.541], [3.416, 2.607, -15.524], [0.181, 6.294, -15.481], [2.915, 5.316, -15.485], [-1.825, 4.326, -15.472], [-3.96, 2.554, -15.439], [5.556, 4.368, -15.447], [1.635, 4.471, -13.446], [-5.607, 4.285, -13.318], [-0.405, 2.986, -13.266], [1.288, 7.004, -13.157], [-1.257, 5.823, -13.187], [-2.235, 0.967, -13.182], [-3.051, 3.62, -13.158], [4.06, 3.754, -13.022], [6.158, 5.248, -11.28], [1.527, 2.74, -11.052], [-0.057, 5.397, -11.07], [-1.473, 2.474, -11.044], [3.193, 5.278, -11.033], [-3.128, 3.529, -11.076], [-6.579, 3.55, -10.899], [-3.205, 5.467, -10.924], [-4.797, 2.567, -10.672], [-1.642, 6.406, -10.099], [1.596, 6.121, -10.336], [-1.569, 0.69, -10.132], [-0.038, 3.536, -10.115], [3.106, 3.398, -10.047], [-4.83, 2.723, -8.739], [-3.215, 5.44, -7.483], [1.578, 6.294, -8.359], [-1.595, 0.835, -8.152], [-1.618, 6.361, -8.127], [-0.066, 3.599, -8.134], [3.151, 3.578, -8.093], [-1.665, 2.681, -7.507], [-3.422, 3.506, -7.676], [0.004, 5.467, -7.548], [3.156, 5.464, -7.55], [1.544, 2.675, -7.473], [-6.286, 3.551, -7.826], [6.387, 5.449, -7.484], [-4.77, 2.794, -5.56], [-3.181, 5.531, -5.485], [-1.579, 2.737, -5.49], [0.02, 5.526, -5.545], [-0.013, -0.017, -5.486], [1.584, 2.754, -5.484], [3.159, 5.526, -5.549], [-6.398, 3.679, -4.863], [3.183, 3.684, -4.899], [-3.151, 3.694, -4.848], [-1.577, 6.432, -4.895], [-1.612, 0.898, -4.897], [0.0, 3.687, -4.898], [1.591, 6.456, -4.896], [-6.377, 3.682, -2.917], [3.188, 3.682, -2.917], [-3.188, 3.682, -2.917], [-1.594, 6.443, -2.917], [-1.594, 0.92, -2.917], [0.0, 3.682, -2.917], [1.594, 6.443, -2.917], [-4.783, 2.761, -2.277], [-3.188, 5.522, -2.277], [-1.594, 2.761, -2.277], [0.0, 5.522, -2.277], [0.0, 0.0, -2.277], [1.594, 2.761, -2.277], [3.188, 5.522, -2.277], [-4.783, 2.761, -0.32], [-3.188, 5.522, -0.32], [-1.594, 2.761, -0.32], [0.0, 5.522, -0.32], [0.0, 0.0, -0.32], [1.594, 2.761, -0.32], [3.188, 5.522, -0.32], [-6.377, 3.682, 0.32], [3.188, 3.682, 0.32], [-3.188, 3.682, 0.32], [-1.594, 6.443, 0.32], [-1.594, 0.92, 0.32], [0.0, 3.682, 0.32], [1.594, 6.443, 0.32], [-6.377, 3.682, 2.277], [3.188, 3.682, 2.277], [-3.188, 3.682, 2.277], [-1.594, 6.443, 2.277], [-1.594, 0.92, 2.277], [0.0, 3.682, 2.277], [1.594, 6.443, 2.277], [-4.783, 2.761, 2.917], [-3.188, 5.522, 2.917], [-1.594, 2.761, 2.917], [0.0, 5.522, 2.917], [0.0, 0.0, 2.917], [1.594, 2.761, 2.917], [3.188, 5.522, 2.917], [-4.778, 2.76, 4.865], [-3.185, 5.52, 4.861], [-1.592, 2.77, 4.861], [0.003, 5.527, 4.861], [0.0, 0.002, 4.861], [1.592, 2.766, 4.862], [3.184, 5.53, 4.87], [-6.375, 3.684, 5.495], [3.191, 3.685, 5.504], [-3.186, 3.68, 5.513], [-1.592, 6.443, 5.504], [-1.597, 0.927, 5.509], [-0.001, 3.691, 5.516], [1.588, 6.442, 5.538], [-6.36, 3.68, 7.432], [3.197, 3.658, 7.436], [-1.6, 6.437, 7.442], [-1.571, 0.951, 7.442], [-0.006, 3.702, 7.46], [-3.18, 3.668, 7.462], [1.551, 6.464, 7.491], [1.588, 2.766, 8.068], [-1.59, 8.282, 8.06], [-3.182, 5.518, 8.088], [-4.779, 2.776, 8.117], [3.191, 5.524, 8.125], [-1.574, 2.77, 8.13], [-0.036, 5.526, 8.172], [1.607, 2.702, 9.992], [-7.926, 2.801, 9.98], [-3.184, 5.45, 10.03], [-1.577, 2.813, 10.101], [-4.756, 2.813, 10.108], [3.189, 5.519, 10.155], [-0.066, 5.552, 10.151], [3.197, 3.626, 10.595], [1.566, 6.451, 10.597], [-1.554, 0.939, 10.643], [-6.382, 3.674, 10.64], [-3.146, 3.679, 10.713], [-1.698, 6.527, 10.773], [0.08, 3.678, 10.775], [-2.351, 7.072, 12.677], [0.542, 3.482, 12.769], [-6.778, 3.612, 12.784], [-4.747, 5.574, 12.825], [-1.459, 1.53, 12.89], [-2.03, 4.416, 12.945], [-4.153, 2.692, 12.983], [0.14, 6.219, 13.014], [2.745, 5.438, 13.049], [-5.255, 3.955, 15.022], [-1.116, 7.697, 15.063], [0.021, 2.137, 15.1], [-3.196, 5.884, 15.076], [2.074, 3.93, 15.195], [4.25, 5.806, 15.191], [-0.559, 4.909, 15.217], [-2.63, 3.035, 15.231], [1.596, 6.769, 15.253], [-3.299, 1.65, 17.502], [-1.696, 6.255, 17.422], [1.473, 2.564, 17.455], [-1.141, 3.47, 17.469], [-5.965, 2.602, 17.401], [3.624, 4.416, 17.443], [0.959, 5.317, 17.483], [-3.844, 4.41, 17.377], [-0.642, 0.724, 17.433], [-4.43, 2.942, 19.709], [5.16, 4.798, 19.69], [0.362, 3.862, 19.772], [-2.277, 4.788, 19.686], [0.9, 1.11, 19.754], [2.497, 5.705, 19.784], [-0.169, 6.639, 19.741], [3.006, 2.932, 19.689], [-1.753, 1.994, 19.768]]}, "structure_relaxed_in_r2scan": {"lattice_angstrom": [[6.377, 5.523, 0.0], [-7.971, 2.761, 0.0], [3.799, -0.212, 37.551]], "species": ["Pd", "Pd", "Ta", "Ta", "Ta", "Pd", "Pd", "Pd", "Pd", "Ga", "Pd", "Pd", "Pd", "Pd", "Pd", "Ta", "Pd", "Ta", "Ta", "Ga", "Ga", "Ga", "N", "N", "Ga", "Ga", "N", "N", "N", "N", "N", "N", "N", "Ga", "Ga", "Ga", "Ga", "Ga", "N", "Ga", "N", "N", "N", "Ga", "N", "Ga", "Ga", "Ga", "Ga", "Ga", "Ga", "Ga", "N", "N", "N", "N", "N", "N", "N", "Ga", "Ga", "Ga", "Ga", "Ga", "Ga", "Ga", "N", "N", "N", "N", "N", "N", "N", "Ga", "Ga", "Ga", "Ga", "Ga", "Ga", "Ga", "N", "N", "N", "N", "N", "N", "N", "Ga", "Ga", "Ga", "Ga", "Ga", "Ga", "Ga", "N", "N", "N", "N", "N", "N", "N", "Ga", "Ga", "Ga", "Ga", "Ga", "Ga", "Ga", "N", "N", "N", "N", "N", "N", "N", "Ga", "Ga", "Ga", "Ga", "Ga", "Ga", "Ga", "N", "N", "N", "N", "N", "N", "N", "Ga", "Ga", "Ga", "Ga", "Ga", "Ta", "Ga", "N", "N", "N", "N", "N", "N", "N", "Ta", "Ta", "Pd", "Pd", "Pd", "Pd", "Pd", "Pd", "Pd", "Ta", "Pd", "Pd", "Pd", "Pd", "Ta", "Ta", "Pd", "Pd", "Ta", "Ta", "Ta", "Pd", "Pd", "Pd", "Pd", "Pd", "Pd", "Ta", "Ta", "Ta", "Pd", "Pd", "Pd", "Pd", "Pd", "Pd"], "cartesian_positions_angstrom": [[0.729, 3.556, -15.67], [1.142, 0.777, -15.608], [-1.427, 1.776, -15.54], [3.294, 2.7, -15.554], [0.096, 6.422, -15.49], [2.798, 5.437, -15.462], [-1.933, 4.459, -15.471], [-4.09, 2.69, -15.466], [5.446, 4.487, -15.485], [1.697, 4.34, -13.461], [-5.603, 4.268, -13.346], [-0.421, 3.018, -13.286], [1.413, 6.906, -13.198], [-1.233, 5.918, -13.195], [-2.126, 0.892, -13.17], [-3.062, 3.639, -13.194], [4.104, 3.7, -13.004], [6.175, 5.198, -11.282], [1.568, 2.725, -11.083], [0.016, 5.346, -11.176], [-1.475, 2.428, -11.089], [3.232, 5.258, -11.075], [-3.128, 3.489, -11.103], [-6.552, 3.524, -11.005], [-3.186, 5.422, -10.911], [-4.795, 2.528, -10.703], [-1.634, 6.386, -10.087], [1.628, 6.079, -10.354], [-1.558, 0.686, -10.119], [-0.043, 3.495, -10.152], [3.12, 3.36, -10.038], [-4.815, 2.719, -8.784], [-3.198, 5.435, -7.479], [1.597, 6.283, -8.4], [-1.573, 0.826, -8.169], [-1.595, 6.359, -8.14], [-0.053, 3.586, -8.178], [3.163, 3.574, -8.106], [-1.657, 2.678, -7.507], [-3.414, 3.503, -7.722], [0.023, 5.453, -7.557], [3.172, 5.459, -7.549], [1.553, 2.674, -7.467], [-6.23, 3.53, -7.784], [6.41, 5.445, -7.47], [-4.774, 2.807, -5.563], [-3.181, 5.519, -5.492], [-1.583, 2.739, -5.502], [0.024, 5.524, -5.562], [-0.01, -0.021, -5.489], [1.582, 2.755, -5.492], [3.161, 5.526, -5.56], [-6.41, 3.689, -4.837], [3.186, 3.684, -4.891], [-3.145, 3.693, -4.83], [-1.578, 6.427, -4.887], [-1.61, 0.899, -4.89], [-0.001, 3.689, -4.89], [1.592, 6.455, -4.889], [-6.377, 3.682, -2.917], [3.188, 3.682, -2.917], [-3.188, 3.682, -2.917], [-1.594, 6.443, -2.917], [-1.594, 0.92, -2.917], [0.0, 3.682, -2.917], [1.594, 6.443, -2.917], [-4.783, 2.761, -2.277], [-3.188, 5.522, -2.277], [-1.594, 2.761, -2.277], [0.0, 5.522, -2.277], [0.0, 0.0, -2.277], [1.594, 2.761, -2.277], [3.188, 5.522, -2.277], [-4.783, 2.761, -0.32], [-3.188, 5.522, -0.32], [-1.594, 2.761, -0.32], [0.0, 5.522, -0.32], [0.0, 0.0, -0.32], [1.594, 2.761, -0.32], [3.188, 5.522, -0.32], [-6.377, 3.682, 0.32], [3.188, 3.682, 0.32], [-3.188, 3.682, 0.32], [-1.594, 6.443, 0.32], [-1.594, 0.92, 0.32], [0.0, 3.682, 0.32], [1.594, 6.443, 0.32], [-6.377, 3.682, 2.277], [3.188, 3.682, 2.277], [-3.188, 3.682, 2.277], [-1.594, 6.443, 2.277], [-1.594, 0.92, 2.277], [0.0, 3.682, 2.277], [1.594, 6.443, 2.277], [-4.783, 2.761, 2.917], [-3.188, 5.522, 2.917], [-1.594, 2.761, 2.917], [0.0, 5.522, 2.917], [0.0, 0.0, 2.917], [1.594, 2.761, 2.917], [3.188, 5.522, 2.917], [-4.776, 2.756, 4.876], [-3.184, 5.52, 4.871], [-1.59, 2.765, 4.871], [0.008, 5.526, 4.868], [0.002, 0.003, 4.872], [1.598, 2.767, 4.871], [3.186, 5.529, 4.877], [-6.37, 3.686, 5.489], [3.196, 3.689, 5.507], [-3.182, 3.68, 5.502], [-1.586, 6.442, 5.492], [-1.597, 0.925, 5.512], [0.004, 3.691, 5.503], [1.594, 6.44, 5.539], [-6.355, 3.682, 7.439], [3.201, 3.675, 7.458], [-1.586, 6.435, 7.441], [-1.577, 0.94, 7.468], [0.002, 3.703, 7.458], [-3.172, 3.671, 7.464], [1.57, 6.456, 7.514], [1.592, 2.77, 8.056], [-1.58, 8.278, 8.037], [-3.171, 5.521, 8.062], [-4.77, 2.778, 8.098], [3.194, 5.523, 8.149], [-1.564, 2.773, 8.104], [-0.027, 5.523, 8.164], [1.602, 2.705, 10.001], [-7.907, 2.789, 9.976], [-3.167, 5.449, 10.02], [-1.562, 2.815, 10.095], [-4.747, 2.824, 10.109], [3.204, 5.518, 10.23], [-0.068, 5.551, 10.17], [3.208, 3.609, 10.552], [1.573, 6.46, 10.558], [-1.529, 0.95, 10.553], [-6.374, 3.676, 10.61], [-3.128, 3.682, 10.675], [-1.698, 6.528, 10.761], [0.08, 3.679, 10.794], [-2.37, 7.024, 12.706], [0.498, 3.468, 12.81], [-6.822, 3.563, 12.766], [-4.809, 5.522, 12.825], [-1.515, 1.5, 12.904], [-2.131, 4.364, 12.971], [-4.236, 2.647, 13.014], [0.106, 6.183, 13.033], [2.675, 5.412, 13.019], [-5.339, 3.94, 15.027], [-1.171, 7.678, 15.044], [-0.039, 2.122, 15.116], [-3.268, 5.864, 15.069], [2.012, 3.913, 15.193], [4.195, 5.782, 15.177], [-0.639, 4.89, 15.211], [-2.702, 3.012, 15.258], [1.533, 6.74, 15.272], [-3.352, 1.634, 17.482], [-1.754, 6.234, 17.426], [1.43, 2.552, 17.465], [-1.185, 3.467, 17.482], [-6.017, 2.584, 17.394], [3.58, 4.402, 17.444], [0.902, 5.294, 17.499], [-3.897, 4.385, 17.387], [-0.695, 0.701, 17.452], [-4.472, 2.905, 19.717], [5.136, 4.772, 19.702], [0.338, 3.84, 19.763], [-2.302, 4.757, 19.671], [0.87, 1.089, 19.753], [2.484, 5.686, 19.77], [-0.198, 6.602, 19.734], [2.981, 2.884, 19.697], [-1.801, 1.971, 19.775]]}}, {"contact_face": "(013)", "contact_strains_percent": [2.4, -2.4], "area_angstrom2": 61.6, "formula": "Ga62N63Pd36Ta18", "electron_barrier_eV": 1.26, "hole_barrier_eV": 1.89, "interface_energy_J_per_m2": 1.78, "rough_electron_barrier_at_the_opposite_face_eV": 0.2, "k_mesh": [4, 4, 1], "largest_force_eV_per_angstrom": 0.095, "relaxation_settled": true, "thickest_mixed_layer_angstrom": 0.2, "contact_atoms": 54, "contact_atoms_over_3.6_angstrom_from_the_semiconductors": 36, "structure_from_the_learned_potential": {"lattice_angstrom": [[6.377, 5.523, 0.0], [-7.971, 2.761, 0.0], [0.362, -0.933, 37.239]], "species": ["Pd", "Pd", "Pd", "Pd", "Pd", "Pd", "Ta", "Ta", "Ta", "Ta", "Ta", "Pd", "Pd", "Pd", "Pd", "Pd", "Pd", "N", "Ta", "Ga", "Ga", "Ga", "Ga", "Ga", "Ga", "N", "N", "N", "N", "N", "N", "Ga", "Ga", "Ga", "Ga", "Ga", "Ga", "Ga", "N", "N", "N", "N", "N", "N", "N", "Ga", "Ga", "Ga", "Ga", "Ga", "Ga", "Ga", "N", "N", "N", "N", "N", "N", "N", "Ga", "Ga", "Ga", "Ga", "Ga", "Ga", "Ga", "N", "N", "N", "N", "N", "N", "N", "Ga", "Ga", "Ga", "Ga", "Ga", "Ga", "Ga", "N", "N", "N", "N", "N", "N", "N", "Ga", "Ga", "Ga", "Ga", "Ga", "Ga", "Ga", "N", "N", "N", "N", "N", "N", "N", "Ga", "Ga", "Ga", "Ga", "Ga", "Ga", "Ga", "N", "N", "N", "N", "N", "N", "N", "Ga", "Ga", "Ga", "Ga", "Ga", "Ga", "Ga", "N", "N", "N", "N", "N", "N", "N", "Ga", "Ga", "Ga", "Ga", "Ga", "Ga", "Ga", "N", "N", "N", "N", "N", "N", "N", "Ta", "Ta", "Pd", "Ta", "Pd", "Pd", "Pd", "Pd", "Pd", "Pd", "Pd", "Pd", "Pd", "Pd", "Ta", "Ta", "Pd", "Ta", "Pd", "Pd", "Pd", "Ta", "Ta", "Ta", "Pd", "Pd", "Pd", "Pd", "Pd", "Pd", "Ta", "Ta", "Ta", "Pd", "Pd", "Pd"], "cartesian_positions_angstrom": [[-3.696, 1.416, -15.464], [-0.968, 0.535, -15.42], [1.166, 2.369, -15.441], [-6.309, 2.326, -15.427], [-4.168, 4.192, -15.439], [-1.53, 3.285, -15.427], [0.568, 5.071, -15.416], [3.27, 4.218, -15.401], [-2.104, 6.036, -15.389], [-2.282, 1.701, -13.355], [0.854, 0.784, -13.247], [2.844, 2.703, -13.199], [-0.416, 6.356, -13.164], [2.136, 5.482, -13.092], [-2.555, 4.429, -13.081], [0.034, 3.375, -13.09], [4.939, 4.676, -13.05], [-6.28, 3.583, -11.344], [-4.503, 2.597, -11.181], [1.59, 2.984, -11.023], [-1.776, 8.1, -10.918], [-3.221, 5.55, -10.9], [-1.495, 2.741, -10.896], [3.329, 5.527, -10.857], [-0.011, 5.499, -10.844], [-3.291, 3.656, -10.076], [1.607, 6.526, -10.074], [3.172, 3.684, -10.1], [0.027, 3.685, -10.064], [-1.592, 6.378, -10.055], [-1.504, 0.935, -10.023], [3.194, 3.683, -8.156], [-1.594, 6.413, -8.123], [-0.004, 3.682, -8.126], [-1.591, 0.932, -8.108], [-3.193, 3.687, -8.115], [1.597, 6.439, -8.11], [-6.375, 3.671, -7.708], [3.189, 5.519, -7.492], [-1.604, 8.26, -7.466], [1.597, 2.77, -7.479], [0.011, 5.519, -7.483], [-3.2, 5.519, -7.488], [-1.6, 2.772, -7.484], [-4.766, 2.749, -7.451], [-4.752, 2.743, -5.457], [-3.194, 5.518, -5.523], [-1.59, 2.766, -5.518], [-0.001, 5.525, -5.519], [-0.028, -0.021, -5.466], [1.597, 2.796, -5.473], [3.19, 5.52, -5.524], [-6.378, 3.681, -4.914], [3.196, 3.686, -4.882], [-3.18, 3.684, -4.879], [-1.599, 6.429, -4.883], [-1.602, 0.925, -4.886], [-0.004, 3.687, -4.883], [1.596, 6.43, -4.881], [-6.377, 3.682, -2.917], [3.188, 3.682, -2.917], [-3.188, 3.682, -2.917], [-1.594, 6.443, -2.917], [-1.594, 0.92, -2.917], [0.0, 3.682, -2.917], [1.594, 6.443, -2.917], [-4.783, 2.761, -2.277], [-3.188, 5.522, -2.277], [-1.594, 2.761, -2.277], [0.0, 5.522, -2.277], [0.0, 0.0, -2.277], [1.594, 2.761, -2.277], [3.188, 5.522, -2.277], [-4.783, 2.761, -0.32], [-3.188, 5.522, -0.32], [-1.594, 2.761, -0.32], [0.0, 5.522, -0.32], [0.0, 0.0, -0.32], [1.594, 2.761, -0.32], [3.188, 5.522, -0.32], [-6.377, 3.682, 0.32], [3.188, 3.682, 0.32], [-3.188, 3.682, 0.32], [-1.594, 6.443, 0.32], [-1.594, 0.92, 0.32], [0.0, 3.682, 0.32], [1.594, 6.443, 0.32], [-6.377, 3.682, 2.277], [3.188, 3.682, 2.277], [-3.188, 3.682, 2.277], [-1.594, 6.443, 2.277], [-1.594, 0.92, 2.277], [0.0, 3.682, 2.277], [1.594, 6.443, 2.277], [-4.783, 2.761, 2.917], [-3.188, 5.522, 2.917], [-1.594, 2.761, 2.917], [0.0, 5.522, 2.917], [0.0, 0.0, 2.917], [1.594, 2.761, 2.917], [3.188, 5.522, 2.917], [-4.781, 2.773, 4.865], [-3.187, 5.522, 4.864], [-1.592, 2.768, 4.866], [-0.004, 5.518, 4.864], [0.008, 0.005, 4.864], [1.59, 2.763, 4.866], [3.189, 5.523, 4.861], [-6.375, 3.688, 5.526], [3.188, 3.679, 5.505], [-3.185, 3.685, 5.524], [-1.596, 6.447, 5.508], [-1.592, 0.923, 5.496], [0.001, 3.68, 5.53], [1.589, 6.448, 5.488], [1.57, 6.462, 7.416], [-1.584, 0.935, 7.43], [3.187, 3.665, 7.443], [-1.603, 6.456, 7.449], [-3.178, 3.676, 7.478], [-6.365, 3.699, 7.482], [0.004, 3.667, 7.488], [3.176, 5.532, 8.023], [-0.009, 5.533, 8.083], [-0.008, 0.014, 8.101], [-4.779, 2.75, 8.107], [-3.185, 5.534, 8.116], [-1.594, 2.738, 8.135], [1.616, 2.777, 8.159], [3.134, 5.549, 9.902], [-0.021, 5.488, 10.009], [0.029, 0.052, 10.036], [-3.17, 5.519, 10.064], [-4.768, 2.778, 10.068], [-1.618, 2.74, 10.113], [1.613, 2.774, 10.147], [-0.029, 3.679, 10.635], [-6.352, 3.677, 10.674], [-3.191, 3.694, 10.677], [1.576, 6.394, 10.71], [-1.559, 6.497, 10.712], [-1.657, 0.804, 10.785], [3.284, 3.804, 10.78], [4.158, 4.955, 12.433], [1.54, 5.943, 12.711], [-0.464, 4.042, 12.731], [-1.285, 6.64, 12.722], [-5.591, 3.083, 12.767], [-3.291, 4.78, 12.793], [-0.106, 1.267, 12.824], [-2.722, 2.193, 12.829], [2.122, 3.141, 12.825], [3.145, 6.098, 14.941], [-1.654, 5.141, 14.999], [5.772, 5.188, 14.971], [0.454, 7.042, 14.984], [3.698, 3.328, 15.014], [-3.825, 3.332, 15.02], [1.521, 1.557, 15.033], [1.007, 4.284, 15.053], [-1.122, 2.452, 15.041], [0.458, 2.729, 17.294], [-2.209, 3.641, 17.277], [-4.856, 4.56, 17.28], [-2.73, 6.402, 17.268], [2.601, 4.557, 17.255], [-0.088, 5.48, 17.263], [-4.328, 1.774, 17.256], [-6.989, 2.711, 17.277], [-1.67, 0.87, 17.276], [1.498, 5.74, 19.498], [-1.148, 6.673, 19.54], [4.17, 4.839, 19.535], [-0.08, 1.151, 19.544], [-2.751, 2.062, 19.526], [-5.397, 2.98, 19.535], [-3.28, 4.836, 19.561], [2.043, 2.991, 19.564], [-0.634, 3.908, 19.569]]}, "structure_relaxed_in_r2scan": {"lattice_angstrom": [[6.377, 5.523, 0.0], [-7.971, 2.761, 0.0], [0.392, -0.901, 37.238]], "species": ["Pd", "Pd", "Pd", "Pd", "Pd", "Pd", "Ta", "Ta", "Ta", "Ta", "Ta", "Pd", "Pd", "Pd", "Pd", "Pd", "Pd", "N", "Ta", "Ga", "Ga", "Ga", "Ga", "Ga", "Ga", "N", "N", "N", "N", "N", "N", "Ga", "Ga", "Ga", "Ga", "Ga", "Ga", "Ga", "N", "N", "N", "N", "N", "N", "N", "Ga", "Ga", "Ga", "Ga", "Ga", "Ga", "Ga", "N", "N", "N", "N", "N", "N", "N", "Ga", "Ga", "Ga", "Ga", "Ga", "Ga", "Ga", "N", "N", "N", "N", "N", "N", "N", "Ga", "Ga", "Ga", "Ga", "Ga", "Ga", "Ga", "N", "N", "N", "N", "N", "N", "N", "Ga", "Ga", "Ga", "Ga", "Ga", "Ga", "Ga", "N", "N", "N", "N", "N", "N", "N", "Ga", "Ga", "Ga", "Ga", "Ga", "Ga", "Ga", "N", "N", "N", "N", "N", "N", "N", "Ga", "Ga", "Ga", "Ga", "Ga", "Ga", "Ga", "N", "N", "N", "N", "N", "N", "N", "Ga", "Ga", "Ga", "Ga", "Ga", "Ga", "Ga", "N", "N", "N", "N", "N", "N", "N", "Ta", "Ta", "Pd", "Ta", "Pd", "Pd", "Pd", "Pd", "Pd", "Pd", "Pd", "Pd", "Pd", "Pd", "Ta", "Ta", "Pd", "Ta", "Pd", "Pd", "Pd", "Ta", "Ta", "Ta", "Pd", "Pd", "Pd", "Pd", "Pd", "Pd", "Ta", "Ta", "Ta", "Pd", "Pd", "Pd"], "cartesian_positions_angstrom": [[-3.721, 1.375, -15.463], [-0.982, 0.491, -15.389], [1.181, 2.303, -15.437], [-6.299, 2.282, -15.456], [-4.15, 4.157, -15.438], [-1.544, 3.238, -15.43], [0.571, 5.024, -15.44], [3.274, 4.179, -15.356], [-2.096, 5.998, -15.354], [-2.288, 1.685, -13.36], [0.889, 0.69, -13.267], [2.862, 2.616, -13.197], [-0.376, 6.312, -13.205], [2.151, 5.447, -13.102], [-2.542, 4.408, -13.076], [0.038, 3.3, -13.134], [4.968, 4.666, -13.019], [-6.239, 3.59, -11.303], [-4.485, 2.607, -11.149], [1.585, 2.989, -11.072], [-1.769, 8.119, -10.916], [-3.213, 5.592, -10.951], [-1.472, 2.745, -10.933], [3.329, 5.525, -10.895], [-0.027, 5.506, -10.898], [-3.288, 3.694, -10.068], [1.597, 6.547, -10.053], [3.168, 3.699, -10.109], [0.027, 3.695, -10.068], [-1.593, 6.395, -10.041], [-1.514, 0.945, -10.014], [3.194, 3.694, -8.186], [-1.594, 6.421, -8.14], [-0.009, 3.692, -8.157], [-1.6, 0.946, -8.125], [-3.192, 3.707, -8.137], [1.591, 6.443, -8.126], [-6.377, 3.681, -7.767], [3.184, 5.526, -7.478], [-1.603, 8.274, -7.453], [1.595, 2.777, -7.475], [0.009, 5.525, -7.465], [-3.203, 5.532, -7.471], [-1.604, 2.787, -7.469], [-4.768, 2.761, -7.447], [-4.757, 2.75, -5.473], [-3.196, 5.524, -5.529], [-1.593, 2.772, -5.526], [-0.001, 5.527, -5.524], [-0.024, -0.013, -5.479], [1.596, 2.794, -5.491], [3.187, 5.524, -5.532], [-6.377, 3.687, -4.89], [3.192, 3.69, -4.871], [-3.182, 3.689, -4.867], [-1.599, 6.436, -4.871], [-1.602, 0.929, -4.875], [-0.002, 3.689, -4.871], [1.595, 6.438, -4.868], [-6.377, 3.682, -2.917], [3.188, 3.682, -2.917], [-3.188, 3.682, -2.917], [-1.594, 6.443, -2.917], [-1.594, 0.92, -2.917], [0.0, 3.682, -2.917], [1.594, 6.443, -2.917], [-4.783, 2.761, -2.277], [-3.188, 5.522, -2.277], [-1.594, 2.761, -2.277], [0.0, 5.522, -2.277], [0.0, 0.0, -2.277], [1.594, 2.761, -2.277], [3.188, 5.522, -2.277], [-4.783, 2.761, -0.32], [-3.188, 5.522, -0.32], [-1.594, 2.761, -0.32], [0.0, 5.522, -0.32], [0.0, 0.0, -0.32], [1.594, 2.761, -0.32], [3.188, 5.522, -0.32], [-6.377, 3.682, 0.32], [3.188, 3.682, 0.32], [-3.188, 3.682, 0.32], [-1.594, 6.443, 0.32], [-1.594, 0.92, 0.32], [0.0, 3.682, 0.32], [1.594, 6.443, 0.32], [-6.377, 3.682, 2.277], [3.188, 3.682, 2.277], [-3.188, 3.682, 2.277], [-1.594, 6.443, 2.277], [-1.594, 0.92, 2.277], [0.0, 3.682, 2.277], [1.594, 6.443, 2.277], [-4.783, 2.761, 2.917], [-3.188, 5.522, 2.917], [-1.594, 2.761, 2.917], [0.0, 5.522, 2.917], [0.0, 0.0, 2.917], [1.594, 2.761, 2.917], [3.188, 5.522, 2.917], [-4.781, 2.77, 4.878], [-3.188, 5.517, 4.876], [-1.592, 2.765, 4.879], [-0.005, 5.514, 4.876], [0.008, 0.001, 4.876], [1.59, 2.758, 4.88], [3.189, 5.518, 4.872], [-6.375, 3.684, 5.52], [3.189, 3.675, 5.497], [-3.185, 3.681, 5.519], [-1.597, 6.443, 5.497], [-1.591, 0.92, 5.485], [0.001, 3.678, 5.524], [1.589, 6.444, 5.474], [1.569, 6.455, 7.418], [-1.584, 0.928, 7.435], [3.187, 3.659, 7.454], [-1.603, 6.448, 7.455], [-3.177, 3.67, 7.495], [-6.366, 3.692, 7.498], [0.006, 3.665, 7.504], [3.175, 5.528, 7.999], [-0.008, 5.533, 8.07], [-0.009, 0.002, 8.084], [-4.778, 2.741, 8.093], [-3.183, 5.528, 8.108], [-1.592, 2.733, 8.12], [1.615, 2.769, 8.143], [3.128, 5.552, 9.894], [-0.028, 5.494, 10.025], [0.014, 0.04, 10.045], [-3.18, 5.512, 10.083], [-4.777, 2.757, 10.079], [-1.613, 2.726, 10.126], [1.616, 2.774, 10.169], [-0.029, 3.683, 10.613], [-6.36, 3.668, 10.648], [-3.195, 3.674, 10.657], [1.578, 6.38, 10.712], [-1.567, 6.488, 10.727], [-1.664, 0.802, 10.745], [3.271, 3.81, 10.739], [4.131, 4.97, 12.453], [1.515, 5.942, 12.754], [-0.461, 4.069, 12.721], [-1.326, 6.635, 12.779], [-5.617, 3.07, 12.746], [-3.283, 4.789, 12.784], [-0.122, 1.288, 12.844], [-2.765, 2.204, 12.805], [2.148, 3.137, 12.83], [3.14, 6.088, 14.924], [-1.659, 5.149, 15.01], [5.78, 5.194, 14.988], [0.449, 7.038, 14.982], [3.689, 3.344, 15.04], [-3.832, 3.342, 15.006], [1.511, 1.554, 15.03], [1.002, 4.274, 15.058], [-1.151, 2.452, 15.044], [0.463, 2.727, 17.305], [-2.202, 3.64, 17.291], [-4.849, 4.551, 17.283], [-2.721, 6.401, 17.299], [2.603, 4.539, 17.269], [-0.076, 5.47, 17.278], [-4.328, 1.772, 17.245], [-6.995, 2.713, 17.274], [-1.675, 0.871, 17.277], [1.535, 5.744, 19.499], [-1.127, 6.681, 19.544], [4.205, 4.844, 19.554], [-0.048, 1.16, 19.542], [-2.735, 2.071, 19.519], [-5.364, 2.987, 19.538], [-3.267, 4.844, 19.572], [2.062, 2.997, 19.574], [-0.622, 3.914, 19.578]]}}, {"contact_face": "(011)", "contact_strains_percent": [0.7, -1.8], "area_angstrom2": 52.8, "formula": "Ga51N48Pd32Ta12", "electron_barrier_eV": 2.12, "hole_barrier_eV": 1.03, "interface_energy_J_per_m2": 1.62, "rough_electron_barrier_at_the_opposite_face_eV": 0.73, "k_mesh": [4, 4, 1], "largest_force_eV_per_angstrom": 0.063, "relaxation_settled": true, "thickest_mixed_layer_angstrom": 0.0, "contact_atoms": 44, "contact_atoms_over_3.6_angstrom_from_the_semiconductors": 25, "structure_from_the_learned_potential": {"lattice_angstrom": [[-6.377, 0.0, 0.0], [-1.594, -8.284, 0.0], [-2.393, 1.256, 34.844]], "species": ["Ta", "Ta", "Ta", "Ta", "Pd", "Pd", "Pd", "Pd", "Pd", "Pd", "Pd", "Pd", "Ga", "Ga", "Ga", "Ga", "Ga", "Ga", "N", "N", "N", "N", "N", "N", "Ga", "Ga", "Ga", "Ga", "Ga", "Ga", "N", "N", "N", "N", "N", "N", "Ga", "Ga", "Ga", "Ga", "Ga", "Ga", "N", "N", "N", "N", "N", "N", "Ga", "Ga", "Ga", "Ga", "Ga", "Ga", "N", "N", "N", "N", "N", "N", "Ga", "Ga", "Ga", "Ga", "Ga", "Ga", "N", "N", "N", "N", "N", "N", "Ga", "Ga", "Ga", "Ga", "Ga", "Ga", "N", "N", "N", "N", "N", "N", "Ga", "Ga", "Ga", "Ga", "Ga", "Ga", "N", "N", "N", "N", "N", "N", "Ga", "Ga", "Ga", "Ga", "Ga", "Ga", "N", "N", "N", "N", "N", "N", "Ga", "Ga", "Ga", "Pd", "Pd", "Pd", "Pd", "Pd", "Pd", "Pd", "Pd", "Ta", "Ta", "Ta", "Ta", "Pd", "Pd", "Pd", "Pd", "Pd", "Pd", "Pd", "Pd", "Ta", "Ta", "Ta", "Ta", "Pd", "Pd", "Pd", "Pd", "Pd", "Pd", "Pd", "Pd"], "cartesian_positions_angstrom": [[-2.498, -1.513, -14.98], [-4.483, -3.599, -14.964], [-2.086, -7.722, -14.918], [-6.463, -5.663, -14.91], [-5.028, -1.193, -13.74], [-7.008, -3.264, -13.73], [-4.586, -7.406, -13.671], [-2.592, -5.337, -13.656], [-3.156, -2.811, -12.671], [-1.169, -0.835, -12.626], [-7.046, -7.011, -12.607], [-5.06, -4.839, -12.609], [-4.727, -8.286, -10.866], [-3.165, -5.514, -10.846], [-4.782, -2.773, -10.719], [-1.562, -2.776, -10.709], [-6.402, -5.524, -10.608], [-7.959, -8.275, -10.568], [-3.181, -1.823, -10.072], [-6.317, -7.398, -10.057], [-3.193, -7.326, -10.073], [-6.356, -1.86, -10.059], [-4.768, -4.613, -10.036], [-1.612, -4.601, -10.056], [-3.204, -7.35, -8.103], [-3.187, -1.836, -8.097], [-1.61, -4.607, -8.085], [-4.774, -4.607, -8.068], [-6.374, -1.856, -8.068], [-6.357, -7.376, -8.066], [-1.6, -8.285, -7.49], [-6.382, -5.527, -7.476], [-4.775, -2.763, -7.466], [-1.598, -2.766, -7.472], [-3.179, -0.006, -7.46], [-3.19, -5.527, -7.454], [-6.378, -5.523, -5.504], [-4.779, -2.761, -5.498], [-4.778, -8.286, -5.497], [-3.187, -5.525, -5.495], [-1.595, -2.762, -5.503], [-0.001, 0.0, -5.511], [-1.594, -4.603, -4.878], [-6.377, -1.84, -4.883], [-6.378, -7.366, -4.882], [-4.784, -4.604, -4.878], [-3.187, -1.843, -4.876], [-3.186, -7.366, -4.876], [-1.594, -4.602, -2.917], [-6.377, -1.841, -2.917], [-6.377, -7.363, -2.917], [-4.783, -4.602, -2.917], [-3.188, -1.841, -2.917], [-3.188, -7.363, -2.917], [-6.377, -5.522, -2.277], [-4.783, -2.761, -2.277], [-4.783, -8.284, -2.277], [-3.188, -5.522, -2.277], [-1.594, -2.761, -2.277], [0.0, 0.0, -2.277], [-6.377, -5.522, -0.32], [-4.783, -2.761, -0.32], [-4.783, -8.284, -0.32], [-3.188, -5.522, -0.32], [-1.594, -2.761, -0.32], [0.0, 0.0, -0.32], [-1.594, -4.602, 0.32], [-6.377, -1.841, 0.32], [-6.377, -7.363, 0.32], [-4.783, -4.602, 0.32], [-3.188, -1.841, 0.32], [-3.188, -7.363, 0.32], [-1.594, -4.602, 2.277], [-6.377, -1.841, 2.277], [-6.377, -7.363, 2.277], [-4.783, -4.602, 2.277], [-3.188, -1.841, 2.277], [-3.188, -7.363, 2.277], [-6.377, -5.522, 2.917], [-4.783, -2.761, 2.917], [-4.783, -8.284, 2.917], [-3.188, -5.522, 2.917], [-1.594, -2.761, 2.917], [0.0, 0.0, 2.917], [-6.369, -5.515, 4.852], [-4.776, -2.744, 4.887], [-4.788, -8.293, 4.875], [-3.2, -5.527, 4.867], [-1.578, -2.742, 4.894], [-0.01, -0.016, 4.874], [-1.597, -4.605, 5.46], [-6.36, -1.836, 5.568], [-6.388, -7.358, 5.465], [-4.786, -4.59, 5.484], [-3.177, -1.836, 5.549], [-3.198, -7.372, 5.499], [-1.569, -4.65, 7.382], [-6.46, -7.322, 7.395], [-3.191, -7.41, 7.454], [-4.819, -4.553, 7.443], [-3.202, -1.859, 7.534], [-6.296, -1.809, 7.598], [-3.202, -5.536, 7.976], [-6.371, -5.509, 8.064], [-1.611, -8.244, 8.152], [-1.554, -2.809, 8.062], [-4.842, -8.253, 8.078], [-4.733, -2.783, 8.21], [-3.413, -5.555, 9.852], [-5.406, -7.816, 9.858], [-1.393, -3.344, 9.879], [-5.954, -5.334, 10.351], [-3.992, -3.154, 10.429], [-1.515, -7.473, 10.437], [-1.898, -1.065, 10.671], [-2.016, -4.882, 11.756], [-6.397, -2.785, 11.816], [-4.032, -6.936, 11.805], [-4.467, -0.793, 11.85], [-6.565, -6.55, 12.822], [-4.601, -4.493, 12.835], [-2.601, -2.467, 12.894], [-0.576, -0.334, 12.915], [-5.078, -2.106, 14.136], [-7.068, -4.168, 14.105], [-2.666, -6.211, 14.085], [-3.069, -0.023, 14.101], [-3.215, -3.789, 15.241], [-5.194, -5.849, 15.213], [-7.182, -7.912, 15.219], [-1.22, -1.719, 15.236], [-3.313, -7.572, 16.413], [-3.715, -1.37, 16.431], [-5.715, -3.456, 16.437], [-1.326, -5.512, 16.426], [-6.224, -0.998, 17.566], [-1.847, -3.082, 17.591], [-3.836, -5.151, 17.597], [-5.819, -7.207, 17.574], [-4.373, -2.717, 18.782], [-6.362, -4.787, 18.796], [-1.974, -6.838, 18.774], [-2.376, -0.626, 18.761]]}, "structure_relaxed_in_r2scan": {"lattice_angstrom": [[-6.377, 0.0, 0.0], [-1.594, -8.284, 0.0], [-2.406, 1.239, 34.824]], "species": ["Ta", "Ta", "Ta", "Ta", "Pd", "Pd", "Pd", "Pd", "Pd", "Pd", "Pd", "Pd", "Ga", "Ga", "Ga", "Ga", "Ga", "Ga", "N", "N", "N", "N", "N", "N", "Ga", "Ga", "Ga", "Ga", "Ga", "Ga", "N", "N", "N", "N", "N", "N", "Ga", "Ga", "Ga", "Ga", "Ga", "Ga", "N", "N", "N", "N", "N", "N", "Ga", "Ga", "Ga", "Ga", "Ga", "Ga", "N", "N", "N", "N", "N", "N", "Ga", "Ga", "Ga", "Ga", "Ga", "Ga", "N", "N", "N", "N", "N", "N", "Ga", "Ga", "Ga", "Ga", "Ga", "Ga", "N", "N", "N", "N", "N", "N", "Ga", "Ga", "Ga", "Ga", "Ga", "Ga", "N", "N", "N", "N", "N", "N", "Ga", "Ga", "Ga", "Ga", "Ga", "Ga", "N", "N", "N", "N", "N", "N", "Ga", "Ga", "Ga", "Pd", "Pd", "Pd", "Pd", "Pd", "Pd", "Pd", "Pd", "Ta", "Ta", "Ta", "Ta", "Pd", "Pd", "Pd", "Pd", "Pd", "Pd", "Pd", "Pd", "Ta", "Ta", "Ta", "Ta", "Pd", "Pd", "Pd", "Pd", "Pd", "Pd", "Pd", "Pd"], "cartesian_positions_angstrom": [[-2.488, -1.491, -14.923], [-4.484, -3.597, -14.924], [-2.078, -7.705, -14.865], [-6.467, -5.663, -14.863], [-5.037, -1.187, -13.707], [-7.013, -3.27, -13.696], [-4.579, -7.396, -13.624], [-2.59, -5.337, -13.607], [-3.158, -2.803, -12.678], [-1.17, -0.86, -12.629], [-7.033, -7.018, -12.6], [-5.064, -4.824, -12.617], [-4.713, -8.282, -10.898], [-3.155, -5.509, -10.869], [-4.777, -2.764, -10.742], [-1.558, -2.768, -10.731], [-6.405, -5.513, -10.626], [-7.965, -8.271, -10.596], [-3.176, -1.812, -10.074], [-6.315, -7.393, -10.071], [-3.192, -7.316, -10.068], [-6.35, -1.856, -10.054], [-4.762, -4.606, -10.045], [-1.61, -4.589, -10.052], [-3.205, -7.347, -8.113], [-3.185, -1.835, -8.113], [-1.611, -4.602, -8.094], [-4.773, -4.607, -8.087], [-6.374, -1.853, -8.08], [-6.359, -7.375, -8.089], [-1.598, -8.281, -7.488], [-6.381, -5.526, -7.478], [-4.774, -2.763, -7.468], [-1.597, -2.761, -7.468], [-3.181, -0.004, -7.462], [-3.19, -5.523, -7.452], [-6.378, -5.522, -5.509], [-4.78, -2.76, -5.504], [-4.78, -8.284, -5.502], [-3.189, -5.522, -5.497], [-1.595, -2.76, -5.505], [-0.002, 0.003, -5.514], [-1.593, -4.601, -4.878], [-6.376, -1.838, -4.883], [-6.378, -7.363, -4.882], [-4.785, -4.601, -4.878], [-3.188, -1.84, -4.876], [-3.187, -7.364, -4.877], [-1.594, -4.602, -2.917], [-6.377, -1.841, -2.917], [-6.377, -7.363, -2.917], [-4.783, -4.602, -2.917], [-3.188, -1.841, -2.917], [-3.188, -7.363, -2.917], [-6.377, -5.522, -2.277], [-4.783, -2.761, -2.277], [-4.783, -8.284, -2.277], [-3.188, -5.522, -2.277], [-1.594, -2.761, -2.277], [0.0, 0.0, -2.277], [-6.377, -5.522, -0.32], [-4.783, -2.761, -0.32], [-4.783, -8.284, -0.32], [-3.188, -5.522, -0.32], [-1.594, -2.761, -0.32], [0.0, 0.0, -0.32], [-1.594, -4.602, 0.32], [-6.377, -1.841, 0.32], [-6.377, -7.363, 0.32], [-4.783, -4.602, 0.32], [-3.188, -1.841, 0.32], [-3.188, -7.363, 0.32], [-1.594, -4.602, 2.277], [-6.377, -1.841, 2.277], [-6.377, -7.363, 2.277], [-4.783, -4.602, 2.277], [-3.188, -1.841, 2.277], [-3.188, -7.363, 2.277], [-6.377, -5.522, 2.917], [-4.783, -2.761, 2.917], [-4.783, -8.284, 2.917], [-3.188, -5.522, 2.917], [-1.594, -2.761, 2.917], [0.0, 0.0, 2.917], [-6.37, -5.513, 4.853], [-4.777, -2.743, 4.888], [-4.789, -8.289, 4.877], [-3.202, -5.525, 4.867], [-1.578, -2.74, 4.894], [-0.011, -0.012, 4.876], [-1.598, -4.603, 5.459], [-6.36, -1.832, 5.563], [-6.389, -7.355, 5.468], [-4.785, -4.59, 5.484], [-3.175, -1.834, 5.546], [-3.2, -7.368, 5.501], [-1.568, -4.647, 7.384], [-6.464, -7.313, 7.404], [-3.193, -7.404, 7.46], [-4.822, -4.551, 7.445], [-3.202, -1.859, 7.531], [-6.293, -1.8, 7.591], [-3.202, -5.531, 7.991], [-6.374, -5.501, 8.071], [-1.615, -8.235, 8.155], [-1.548, -2.806, 8.06], [-4.849, -8.252, 8.088], [-4.734, -2.779, 8.191], [-3.416, -5.527, 9.859], [-5.392, -7.846, 9.876], [-1.41, -3.308, 9.88], [-5.961, -5.339, 10.367], [-4.001, -3.136, 10.44], [-1.489, -7.516, 10.457], [-1.896, -1.064, 10.7], [-1.99, -4.893, 11.749], [-6.388, -2.806, 11.81], [-4.02, -6.93, 11.801], [-4.458, -0.81, 11.872], [-6.543, -6.576, 12.829], [-4.581, -4.485, 12.846], [-2.584, -2.486, 12.896], [-0.564, -0.356, 12.926], [-5.086, -2.12, 14.155], [-7.062, -4.17, 14.111], [-2.662, -6.213, 14.092], [-3.062, -0.02, 14.125], [-3.214, -3.793, 15.258], [-5.193, -5.852, 15.217], [-7.192, -7.923, 15.233], [-1.227, -1.724, 15.267], [-3.309, -7.575, 16.421], [-3.725, -1.376, 16.441], [-5.719, -3.465, 16.454], [-1.321, -5.514, 16.434], [-6.227, -1.008, 17.576], [-1.858, -3.092, 17.599], [-3.84, -5.165, 17.597], [-5.822, -7.217, 17.57], [-4.385, -2.732, 18.796], [-6.362, -4.797, 18.811], [-1.958, -6.849, 18.783], [-2.377, -0.638, 18.762]]}}], "notes_on_the_results": {"notes": ["in cells 1 and 2 one or more of the contact's atoms have at least four N neighbours, as in their nitride, which the mixed layer's thickness can miss; the barrier is that of this reacted interface", "at electron barriers under 0.29 eV the Fermi level is inside r²SCAN's own conduction band, whose electrons may hold the barrier up", "in 2 of its 4 cells the two crystals have mixed, so the interface isn't abrupt: the barrier there is that of the mixed layer found, and not of the contact's own crystal and face, and the interface energy includes the heat of that reaction, as far as this thin cell and short search let it go", "the search could add or remove atoms at the chemical potentials given, as if from a reservoir, and the interface energy includes what that gained; had the two crystals been their only source, with pure elements left over, the same cells would give 1.96 J/m², or less if those elements reacted in turn"]}, "run_times": ["structure search with the learned potential PET-MAD, 7 runs (124 to 180 atoms): 517 to 1,107 s each on 16 vCPUs (AMD EPYC, Intel Xeon).", "r²SCAN relaxation in our DFT code, 4 runs (124 to 179 atoms): 174 to 508 s each on 16 vCPUs (AMD EPYC, Intel Xeon).", "r²SCAN single point in our DFT code (124 atoms): 567 s on 16 vCPUs (AMD EPYC).", "r²SCAN single point in our DFT code, 3 runs (143 to 179 atoms): 276 to 328 s each on 16 vCPUs (AMD EPYC)."]}